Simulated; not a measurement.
{"material": "amorphous Ti₆₇Si₁₃Y₁₃Ta₇ oxide", "family": "amorphous high-κ oxides", "design": {"base": "Ti", "second": "Ta", "second_percent": 7, "third": "Si", "third_percent": 13, "fourth": "Y", "fourth_percent": 13, "nitrogen": 0}, "nominal_atomic_percent": {"O": 66.33, "Si": 4.38, "Ta": 2.36, "Ti": 22.56, "Y": 4.38}, "method": "The learned potential PET-MAD-S 1.6 cooled 6 melts of about 100 atoms (starting temperature 3100 to 3400 K) at 68 to 76 K/ps, with its pressure corrected to DFT's, to 45% of their starting temperature, and then to 300 K in a few ps. r²SCAN+rVV10 then relaxed each glass's atoms and volume at 0 K. Springs kept the hot anions from pairing. So fast a quench leaves more disorder than a real glass has, and the composition may really crystallise or unmix. VASP then calculated the cells in r²SCAN+rVV10 at one k-point, without spin. A cell counts as relaxed if no force is over 0.15 eV/Å. A learned potential proposes how the ions follow a strain or a field, and directions in which it slides are pinned. That can leave one cell's modulus a fifth too high. The moduli are Voigt's averages, an upper bound. Neighbours are counted within 1.32 times the cation's usual distance to its three nearest anions, and their means are over the cations. The mean bond length averages each kind of bond's median. The formation energy is from the elements' crystals and molecules, whose runs had their own cutoff and k-meshes, with no correction. The electrons' responses are plain r²SCAN's. The spectrum is of independent electrons on a finer mesh, with the empty bands raised by HSE06's shift. Tauc's line is fitted where α is 30,000 to 200,000 per cm, and no gap is given where it ends well below the cells' lowest transitions. The index is at 633 nm, from ε∞ in a finite field, with that spectrum's dispersion.", "check_against_measurements": {"summary": "Against measurements on dense films and bulk glasses of oxides and oxynitrides, this method's mean error, and its root-mean-square error in a change, were: density 1% low and 5% (45 cases); Young's modulus 18% low and 21% (29 cases); index 1% high and 3% (34 cases); dielectric constant κ 3% low and 37% (76 cases); Tauc gap 13% low and 23% (31 cases, and 1 with no value). Over amorphous materials of all sorts, they were 1% high and 2% for 50 bond lengths, and 1% high and 13% for 53 coordination numbers. No formation energy or thermal conductivity was compared.", "properties": {"density": {"bar": "met", "least_change_taken_as_resolved": "12%"}, "Young's modulus": {"bar": "missed, with an error in a change of 21% (23% among films), against a bar of 11% and 64% for predicting no change", "least_change_taken_as_resolved": "26%"}, "refractive index": {"bar": "missed, with an error in a change of 4.1% among films, against a bar of 3.5% and 19% for predicting no change", "least_change_taken_as_resolved": "7%"}, "dielectric constant κ": {"bar": "missed, with an error in a change of 37% (45% among films), against a bar of 15% and 90% for predicting no change", "least_change_taken_as_resolved": "57%"}, "Tauc gap": {"bar": "missed, with an error in a change of 23%, against a bar of 9% and 39% for predicting no change", "least_change_taken_as_resolved": "26%"}, "mean bond length": {"bar": "missed, with an error in a change of 2.7% among films, against a bar of 2% and 22% for predicting no change", "least_change_taken_as_resolved": "4%"}, "mean coordination number": {"bar": "missed, with an error in a change of 13% (15% among films), against a bar of 10% and 69% for predicting no change", "least_change_taken_as_resolved": "17%"}}}, "density_g_per_cm3": {"mean": 4.253, "standard_error": 0.076, "cells": 6}, "youngs_modulus_gpa": {"mean": 107.18, "standard_error": 6.865, "cells": 6}, "refractive_index": {"mean": 2.185, "standard_error": 0.02, "cells": 4}, "static_dielectric_constant": {"mean": 21.127, "standard_error": 1.772, "cells": 4}, "tauc_gap_ev": {"mean": 4.144, "standard_error": 0.099, "cells": 4}, "mean_coordination": {"mean": 5.537, "standard_error": 0.072, "cells": 6}, "mean_bond_length_angstrom": {"mean": 1.977, "standard_error": 0.008, "cells": 6}, "formation_energy_ev_per_atom": {"mean": -3.303, "standard_error": 0.004, "cells": 6}, "reuss_lower_bound_on_youngs_modulus_gpa": 96.486, "neighbours": {"O": {"Si": {"number": 0.268, "median_distance_angstrom": 1.628}, "Ta": {"number": 0.21, "median_distance_angstrom": 1.974}, "Ti": {"number": 1.874, "median_distance_angstrom": 1.941}, "Y": {"number": 0.46, "median_distance_angstrom": 2.325}}, "Si": {"O": {"number": 4.077, "median_distance_angstrom": 1.628}}, "Ta": {"O": {"number": 5.929, "median_distance_angstrom": 1.974}}, "Ti": {"O": {"number": 5.496, "median_distance_angstrom": 1.941}}, "Y": {"O": {"number": 7.0, "median_distance_angstrom": 2.325}}}, "spectrum": {"note": "Near and below the gap it includes the defect states that so fast a quench leaves.", "photon_energy_ev": [3.1, 3.6, 4.1, 4.6, 5.1, 5.6, 6.1, 6.6, 7.1], "epsilon_2": [0.0, 0.0, 0.061, 0.681, 2.631, 4.451, 5.31, 5.274, 4.956]}, "notes_on_the_results": {"remarks": ["HSE06's highest filled and lowest empty levels at Γ, which may be a defect's, lie 4.31, 3.83, 4.23, 3.94 eV apart in the cells. It puts the six levels on each side of the gap 1.21 eV further apart, on average, than r²SCAN does.", "Tauc's line is fitted to the cells' mean r²SCAN spectrum of independent electrons, raised by that much, where α is 30,000 to 200,000 cm⁻¹. α first reaches 10,000 cm⁻¹ at 4.30 eV and 100,000 cm⁻¹ at 4.80 eV.", "The cells' own indices are 2.163, 2.180, 2.155, 2.241, and those cells' mean density is 4.199 g/cm³."]}, "run_times": ["melt and quench on the learned potential PET-MAD-S 1.6 (with VASP's single points, to correct its pressure), 6 runs (98 to 101 atoms): 7,977 to 9,023 s each on 4 vCPUs (AMD EPYC).", "r²SCAN+rVV10 relaxation in VASP, 6 runs (98 to 101 atoms): 485 to 1,483 s each on 16 vCPUs (AMD EPYC, Intel Xeon).", "r²SCAN response to a field in VASP, 4 runs (98 to 101 atoms): 1,050 to 2,161 s each on 16 vCPUs (AMD EPYC, Intel Xeon).", "r²SCAN+rVV10 force constants in VASP, 4 runs (98 to 101 atoms): 631 to 1,044 s each on 16 vCPUs (AMD EPYC, Intel Xeon).", "r²SCAN+rVV10 elastic constants in VASP, 6 runs (98 to 101 atoms): 964 to 1,559 s each on 16 vCPUs (AMD EPYC, Intel Xeon).", "HSE06 levels in VASP, 4 runs (98 to 101 atoms): 218 to 431 s each on 16 vCPUs (AMD EPYC, Intel Xeon).", "r²SCAN optical spectrum in VASP, 4 runs (98 to 101 atoms): 682 to 736 s each on 16 vCPUs (AMD EPYC)."]}